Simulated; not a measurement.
{"formula": "MnNi4Zn", "space_group": "C2/m", "property": "plasma frequency and Fermi velocity", "method": {"name": "r²SCAN", "program": "The DFT code and BoltzTraP2 26.3.1", "known_error": "In our tests on 28 metals, its plasma frequencies missed the measured ones by 13% in the median and were mostly too high, most of all in the magnets Fe and FeSn, at 1.7 and 2.6 times the measured."}, "notes": ["BoltzTraP2 interpolated the bands from 826 irreducible k-points. The sums over the Fermi surface are at 300 K, without spin–orbit coupling. The plasma frequency is Drude's, unscreened. All electrons are taken to have one mean free path λ, which isn't calculated. Correlations that make electrons heavier are left out.", "These are the figures of the magnetic order that is given, and can change much with that order.", "The remaining notes are on the crystal's structure and ground state.", "A non-collinear magnetic order, of which none was calculated, may be lower.", "r²SCAN can give a metal moments that are too large, or that the real one lacks, and can choose the wrong order."], "caution": "The crystal's structure or ground state is in some doubt; see the notes after the results.", "structure": {"cell": {"a": 8.107, "b": 3.457, "c": 5.134, "beta": 108.69}, "sites": [["Mn", "2a", 0, 0, 0], ["Ni", "4i", 0.3334, 0, 0.1703], ["Ni", "4i", 0.3329, 0, 0.665], ["Zn", "2c", 0, 0, 0.5]], "relaxed_in": "r²SCAN", "starting_structure": "a calculated one from the Alexandria database"}, "values": {"plasma_frequency_eV": 4.92, "rms_fermi_velocity_1e5_m_per_s": 4.09, "resistivity_times_mean_free_path_1e-16_ohm_m2": 10.8, "lowest_plasma_frequency_eV": 4.61, "highest_plasma_frequency_eV": 5.27, "resistivity_times_mean_free_path_along_best_axis_1e-16_ohm_m2": 9.21, "resistivity_times_mean_free_path_along_worst_axis_1e-16_ohm_m2": 12.0, "spin_polarisation_of_current_percent": 68}, "ground_state": {"method": "r²SCAN", "program": "dft", "energy_above_hull_meV_per_atom": 101, "magnetic_order": "ferromagnetic", "kind_of_order_is_decided_in_this_method": false}, "notes_on_the_results": {"notes": ["The plasma frequency is 5.27 eV along c, 4.86 normal to the bc plane and 4.61 along b, with a root mean square of 4.92.", "The resistivity times λ is 9.21 × 10⁻¹⁶ Ω m² at 8° from c, 11.6 along b and 12.0 at 8° from the normal to the bc plane, with a harmonic mean of 10.8.", "The mean plasma frequency is 4.51 eV for the majority spin and 1.96 eV for the minority spin, which add in squares. In these sums the two spins have 0.20 and 0.43 states per eV and atom, with root-mean-square velocities of 6.66 and 1.98 × 10⁵ m/s. With one relaxation time, the current's spin polarisation is 68%, in favour of the majority spin.", "The remaining notes are on the crystal's structure and ground state.", "The magnetic order is undecided, since the lowest states are too close to rank with confidence."]}, "run_times": {"this_property": ["r²SCAN single point with band energies, 4 runs (6 atoms, 1,470 k-points, spin-polarised): from 22 s to 29 s (both of those: bands at 413 k-points) on 16 vCPUs (AMD EPYC), summing to 1.7 min.", "BoltzTraP2, band interpolation and Boltzmann transport, 2 runs (6 atoms, 12 bands): 21 s (826 irreducible k-points) and 22 s (262 irreducible k-points) on 4 vCPUs (AMD EPYC).", "Together these used 30 vCPU-minutes."]}}